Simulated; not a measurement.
{"formula": "C9H10HoN3O9", "space_group": "P-1", "property": "effective masses", "method": {"name": "r²SCAN+rVV10 without spin–orbit coupling or phonons, as the bare bands' conductivity masses, averaged over each edge's carriers at 300 K", "program": "Our DFT code and BoltzTraP2 26.3.1"}, "notes": ["A carrier's mass is the harmonic mean over directions.", "The distance to the next band is the least at one k-point, among the states within 0.1 eV of the edge.", "Real 4f levels, which are left out, can lie within the gap, and then take the place of a band edge.", "Values are capped at 50 mₑ. A heavier mass is only rough, and the interpolation's noise can make it far too light.", "Coordinates of k are in the reciprocal axes of the conventional cell.", "The remaining notes are on the crystal's structure and ground state.", "Ho is calculated as trivalent, with its 4f electrons held in the core, so their moment and levels are left out. Its PAW file is pslibrary's, regenerated with an added f projector that was set by agreement with VASP.", "The gap in r²SCAN+rVV10 is usually too narrow, but the 4f levels that are left out, above all Pr's and Tb's, can really lie inside a wide gap, and make the real one narrower still."], "caution": "Some of these results are doubtful; see the notes after them.", "values": {"electron_mass_mₑ": 9.2, "electron_masses_by_direction_mₑ": {"at 18° from the normal to the ac plane": 4.8, "at 15° from c": 14, "at 18° from a": 21}, "electron_mass_within_layers_mₑ": 15, "electron_density_of_states_mass_mₑ": 9.5, "effective_density_of_conduction_states_at_300_K_per_cm3": 7.4e+20, "conduction_bottom_at": "zone-boundary point k = (0, 0.5, 0.5)", "distance_to_the_next_conduction_band_eV": 0.0, "hole_mass_mₑ": 7.5, "hole_masses_by_direction_mₑ": {"along c": 2.8, "at 3° from the normal to the bc plane": 27, "normal to the ac plane": "over 50"}, "hole_mass_within_layers_mₑ": 5.0, "hole_density_of_states_mass_mₑ": 9.0, "effective_density_of_valence_states_at_300_K_per_cm3": 6.7e+20, "valence_top_at": "zone-boundary point k = (0.5, 0.5, 0.5)", "distance_to_the_next_valence_band_eV": 0.08}, "structure": {"cell": {"a": 7.858, "b": 9.074, "c": 9.968, "alpha": 66.16, "beta": 72.96, "gamma": 81.34}, "sites": [["Ho", "2i", 0.1215, 0.4465, 0.2054], ["C", "2i", 0.024, 0.5896, 0.4561], ["C", "2i", 0.0718, 0.7734, 0.8876], ["C", "2i", 0.1847, 0.9113, 0.8435], ["C", "2i", 0.2226, 0.9465, 0.958], ["C", "2i", 0.2545, 0.9994, 0.6906], ["C", "2i", 0.33, 0.0705, 0.9233], ["C", "2i", 0.369, 0.1209, 0.6548], ["C", "2i", 0.4064, 0.1547, 0.7688], ["C", "2i", 0.4774, 0.4625, 0.9506], ["O", "2i", -0.0028, 0.7713, 0.7915], ["O", "2i", 0.0151, 0.3226, 0.4677], ["O", "2i", 0.0555, 0.6627, 0.0166], ["O", "2i", 0.0985, 0.6322, 0.3181], ["O", "2i", 0.1752, 0.9622, 0.3634], ["O", "2i", 0.1897, 0.4991, 0.7294], ["O", "2i", 0.3187, 0.429, 0.9787], ["O", "2i", 0.3362, 0.2359, 0.2813], ["O", "2i", 0.3956, 0.5589, 0.1514], ["N", "2i", 0.4444, 0.6866, 0.4587], ["N", "2i", 0.464, 0.2229, 0.5173], ["N", "2i", 0.4772, 0.7251, 0.3091], ["H", "2i", 0.0844, 0.037, 0.3207], ["H", "2i", 0.1151, 0.8616, 0.4286], ["H", "2i", 0.1629, 0.8741, 0.0758], ["H", "2i", 0.2442, 0.4598, 0.8147], ["H", "2i", 0.2256, 0.972, 0.6034], ["H", "2i", 0.2756, 0.5645, 0.6383], ["H", "2i", 0.2968, 0.125, 0.3212], ["H", "2i", 0.3546, 0.0997, 1.0109], ["H", "2i", 0.3965, 0.2387, 0.3543], ["H", "2i", 0.4198, 0.6646, 0.2668]], "relaxed_in": "r²SCAN+rVV10", "starting_structure": "a measured one from the Crystallography Open Database"}, "ground_state": {"method": "r²SCAN+rVV10", "program": "our DFT code", "energy_above_hull_meV_per_atom": 152, "magnetic_order_without_4f_moments": "none"}, "notes_on_the_results": {"notes": ["Holes, whose edge lies at the zone-boundary point k = (0.5, 0.5, 0.5): 2.77 mₑ along c, 26.6 at 3° from the normal to the bc plane and 320 normal to the ac plane, with a harmonic mean of 7.47. Within the layers the mass runs from 2.77 mₑ along c to 26.6 at 2° from the normal to the bc plane, with a harmonic mean of 5.02. Their density-of-states mass, with all bands and valleys, is 8.97 mₑ. At the edge's own wavevector, the next band lies 0.28 eV lower. Among the states within 0.1 eV of the edge, that vertical distance falls to about 0.08 eV.", "HSE06 puts the valence top at zone-boundary point k = (0.5, 0, 0.5), so the holes' masses may differ from these.", "The remaining notes are on the crystal's structure and ground state.", "Its volume ends 7% smaller than in the measured structure from which it began. The calculation leaves out thermal and zero-point expansion."], "on_the_method": {"known_error": "We have no test on bands as narrow as its electrons' and holes', whose masses depend strongly on the functional, and whose real carriers often hop as small polarons."}}, "run_times": {"this_property": ["Our DFT code, r²SCAN+rVV10 single point with band energies, 6 runs (64 atoms, 18 k-points): from 11 s (bands at 1 k-point) to 79 s (bands at 320 k-points) on 16 vCPUs (AMD EPYC), summing to 5.3 min.", "BoltzTraP2, band interpolation and Boltzmann transport (64 atoms, 8 bands, 421 irreducible k-points): 5 s on 4 vCPUs (Intel Xeon).", "Together these used 86 vCPU-minutes."]}}